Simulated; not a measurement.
{"formula": "ThIBr3", "space_group": "C2/m", "property": "one free layer's structure and bands, and the energy to peel it off the crystal", "method": {"name": "r²SCAN+rVV10, with HSE06 for the gap that is marked so", "program": "dft", "known_error": "In our tests its exfoliation energies lay within the wide scatter of measurements for three crystals and 35% under the one measurement for a fourth, the gaps of 11 monolayers were on average a fifth narrower than tunnelling spectra give on a substrate (which itself narrows them), and the ionisation energies of three dichalcogenides were within 0.15 eV of the usual values on a substrate, so that with the narrow gaps their affinities came out 0.4 to 0.6 eV too large, while wide-gap BN's ionisation energy was 1.5 eV too small. Those tests were all without HSE06."}, "notes": ["Here k is in the reciprocal vectors of the layer's cell.", "The layer's other figures leave out spin–orbit coupling.", "The shortest contact between the crystal's layers is I–I.", "The layer was relaxed with about 14 Å of vacuum between its images, keeping its symmetry, and wasn't tested for distortions or unstable vibrations. Its cell is converged to about 0.3% by its stress, with any steps made between relaxations in fixed cells.", "The space group and the ground state are the bulk crystal's, as are the sizes of the errors in the later notes, though their warnings about the method hold for the layer too.", "The remaining notes are on the crystal's structure and ground state.", "The gap of a halide in r²SCAN+rVV10 is typically 25 to 35% too narrow, by our tests.", "With spin–orbit coupling a gap in r²SCAN+rVV10 is usually too narrow, so it needn't be nearer the real one than the gap without."], "caution": "Some of these results are doubtful; see the notes after them.", "structure": {"free_layer": {"layer_group_in_its_standard_setting": "c2/m11", "cell": {"a": 7.332, "b": 7.332, "gamma": 103.98}, "columns": ["element", "x", "y", "height_Å"], "atoms": [["Th", 0.296, 0.704, -0.493], ["Th", 0.704, 0.296, 0.493], ["I", 0.5431, 0.4569, -2.057], ["I", 0.4569, 0.5431, 2.057], ["Br", 0.1522, 0.8478, -2.629], ["Br", 0.0466, 0.3323, -1.12], ["Br", 0.6677, 0.9535, -1.12], ["Br", 0.3323, 0.0466, 1.12], ["Br", 0.9535, 0.6677, 1.12], ["Br", 0.8478, 0.1522, 2.629]], "relaxed_in": "r²SCAN+rVV10"}, "bulk_crystal": {"cell": {"a": 11.595, "b": 8.987, "c": 7.436, "beta": 96.93}, "sites": [["Th", "4i", 0.2016, 0, 0.4307], ["I", "4i", 0.0643, 0, 0.7699], ["Br", "4i", 0.3362, 0, 0.1558], ["Br", "8j", 0.1358, 0.3096, 0.3368]], "relaxed_in": "r²SCAN+rVV10", "starting_structure": "a calculated one, made by putting other elements into a structure from the Materials Project or the Crystallography Open Database and relaxing it with the learned potential PET-OMat"}}, "values": {"exfoliation_energy_meV_per_Å2": 9.1, "exfoliation_energy_meV_per_atom": 47, "exfoliation_energy_from_a_better_stacking_meV_per_Å2": 9.7, "layer_band_gap_eV": 3.33, "layer_gap_is_direct": false, "layer_least_direct_gap_eV": 3.48, "layer_valence_top_at": "Γ", "layer_conduction_bottom_at": "k = (0.5, −0.5)", "layer_band_gap_hse06_eV": 4.06, "layer_band_gap_with_spin_orbit_eV": 3.18, "layer_ionisation_energy_eV": 7.25, "layer_electron_affinity_eV": 3.91, "layer_magnetic_order": "none", "layer_thickness_between_outermost_nuclei_Å": 5.26, "layer_strain_when_freed_percent": {"least": -0.4, "greatest": 0.5}, "layer_spacing_in_the_crystal_Å": 7.38, "shortest_contact_between_layers_Å": 3.9}, "ground_state": {"method": "r²SCAN+rVV10", "program": "dft", "energy_above_hull_meV_per_atom": 41, "magnetic_order": "none"}, "notes_on_the_results": {"notes": ["By an estimate from runs of rigid layers, the crystal would gain 0.6 meV/Å² by sliding its layers to another stacking.", "Where the edges lie is less sure than the gap, since other valleys may come close.", "In HSE06, by the DFT code, at the same positions and without spin–orbit coupling, the layer's gap is 4.06 eV, indirect by 0.19 eV. The crystal's gap in HSE06 is 3.89 eV.", "In the DFT code's r²SCAN+rVV10, the layer's gap is 3.18 eV with spin–orbit coupling and 3.33 eV without."]}, "run_times": {"this_property": ["r²SCAN+rVV10 single point, 57 runs (10 atoms): from 10 s (36 k-points) to 21 s (9 k-points, cell with vacuum) on 4 vCPUs, summing to 15 min.", "r²SCAN+rVV10 relaxation in a fixed cell, 4 runs (10 atoms, 9 k-points, cell with vacuum): from 10 s to 22 s (both of those: 4 steps) on 16 vCPUs (AMD EPYC), summing to 58 s.", "r²SCAN+rVV10 single point with band energies, 4 runs (10 atoms, cell with vacuum): from 11 s (16 k-points, bands at 22 k-points) to 18 s (12 k-points, bands at 41 k-points) on 16 vCPUs, summing to 56 s.", "HSE06 single point with band energies (10 atoms, 9 k-points, bands at 3 k-points, cell with vacuum): 17 s on 32 vCPUs (AMD EPYC).", "HSE06 single point with band energies (10 atoms, 18 k-points, bands at 3 k-points): 16 s on 16 vCPUs (AMD EPYC).", "r²SCAN+rVV10+SOC single point with band energies, 2 runs (10 atoms, 9 k-points, cell with vacuum): 16 s (with a search for the band edges over many further k-points) and 17 s (bands at 11 k-points) on 16 vCPUs (AMD EPYC).", "Together these used 1.9 vCPU-hours."]}}